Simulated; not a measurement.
{"formula": "RbBr", "space_group": "Fm-3m", "property": "the gap and the moments in HISS, a hybrid with two range separations", "method": {"name": "a middle-range hybrid, starting from the crystal as relaxed in r²SCAN+rVV10", "program": "dft", "run_in": "HISS", "in_general": "HISS has exact exchange only at middle range (Lucero et al., 2012). Spin–orbit coupling and zero-point motion are left out. Allowing for those, in our tests it usually beat HSE06 in main-group semiconductors above 1.5 eV (tetrahedral ones mostly within 0.3), copper and silver halides, and wide-gap ionic crystals, though there it stays too narrow. Narrower gaps were too wide, and transition-metal oxides' by up to 3 eV. The DFT code gives the levels and the moments, and our own scripts find the band edges among them.", "caveats": ["The authors of HISS fitted its three parameters partly to the band gaps of a small set of solids, and this crystal may have been among them."]}, "notes": ["The DFT code calculated the crystal as relaxed in r²SCAN+rVV10, with no atom moved, in HISS, which has exact exchange only at middle range, on PBE: at most 36%, where two electrons are 0.8 Å apart, and none where they meet or are far apart."], "structure": {"cell": {"a": 6.847}, "sites": [["Rb", "4a", 0, 0, 0], ["Br", "4b", 0.5, 0.5, 0.5]], "relaxed_in": "r²SCAN+rVV10", "starting_structure": "a measured one from the Crystallography Open Database"}, "values": {"band_gap_by_HISS_in_eV": 6.06, "excess_of_the_least_direct_gap_over_the_band_gap_by_HISS_in_eV": 0}, "notes_on_the_results": {"notes": ["Band gap (HISS): 6.06 eV, direct, at Γ. r²SCAN+rVV10's own gap is 4.86 eV, and direct."]}, "run_times": {"this_calculation": ["HISS single point (2 atoms, 4×4×4 k-mesh): 11 s on 16 vCPUs (Intel Xeon)."]}}